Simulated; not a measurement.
{"formula": "Mg3CrAu12", "space_group": "P4/mmm", "property": "electric field gradients and quadrupole couplings", "method": {"name": "r²SCAN", "program": "dft", "known_error": "These runs use the DFT code's usual PAW data, as the ground state did."}, "notes": ["The gradients are for atoms at rest. Vzz is the tensor's principal value of largest size. A coupling is the size of eQVzz/h, for the isotope's tabulated quadrupole moment Q (Stone, IAEA, INDC(NDS)-0833, 2021). A site's number counts its element's sites in the structure's order.", "Spin–orbit coupling is left out, which can move the gradients at and beside Au. In our tests it moved some heavy elements' by next to nothing, and Bi's in Bi₂Se₃ by over half.", "The gradients are those of the magnetic state, whose order, uneven filling of the orbitals or slight distortion can give a site a gradient or an asymmetry that the structure's symmetry forbids. Where it makes a site's atoms differ, the largest is given. An NQR line leaves out the hyperfine field of that order, which would split it.", "The remaining notes are on the crystal's structure and ground state.", "r²SCAN puts the magnetic metals Cr, Fe and Co too low in energy beside many of their compounds, so one that has been made can seem unstable, most of all where that element is among its competing phases.", "r²SCAN can give a metal moments that are too large, or that the real one lacks, and can choose the wrong order."], "caution": "Some of these results are doubtful; see the notes after them.", "structure": {"cell": {"a": 4.096, "c": 16.447}, "sites": [["Mg", "1a", 0, 0, 0], ["Mg", "2g", 0, 0, 0.2514], ["Cr", "1b", 0, 0, 0.5], ["Au", "1c", 0.5, 0.5, 0], ["Au", "1d", 0.5, 0.5, 0.5], ["Au", "2h", 0.5, 0.5, 0.2505], ["Au", "4i", 0, 0.5, 0.1253], ["Au", "4i", 0, 0.5, 0.3756]], "relaxed_in": "r²SCAN", "starting_structure": "a calculated one from the Alexandria database"}, "values": {"sites": {"Mg1": {"Vzz_1e21_V_per_m2": -0.02}, "Mg2": {"Vzz_1e21_V_per_m2": -0.02}, "Cr": {"Vzz_1e21_V_per_m2": null}, "Au1": {"Vzz_1e21_V_per_m2": -9.13, "asymmetry": 0.0, "Vzz_axis": "along c", "isotope": "197Au", "quadrupole_coupling_size_MHz": 121, "highest_NQR_line_MHz": 60.3}, "Au2": {"Vzz_1e21_V_per_m2": -3.04, "asymmetry": 0.0, "Vzz_axis": "along c", "isotope": "197Au", "quadrupole_coupling_size_MHz": 40.2, "highest_NQR_line_MHz": 20.1}, "Au3": {"Vzz_1e21_V_per_m2": -8.85, "asymmetry": 0.0, "Vzz_axis": "along c", "isotope": "197Au", "quadrupole_coupling_size_MHz": 117, "highest_NQR_line_MHz": 58.5}, "Au4": {"Vzz_1e21_V_per_m2": -8.23, "asymmetry": 0.07, "Vzz_axis": "at right angles to c", "isotope": "197Au", "quadrupole_coupling_size_MHz": 109, "highest_NQR_line_MHz": 54.5}, "Au5": {"Vzz_1e21_V_per_m2": -5.53, "asymmetry": 0.19, "Vzz_axis": "at right angles to c", "isotope": "197Au", "quadrupole_coupling_size_MHz": 73.2, "highest_NQR_line_MHz": 36.8}}}, "ground_state": {"method": "r²SCAN", "program": "dft", "energy_above_hull_meV_per_atom": 27, "magnetic_order": "ferromagnetic", "kind_of_order_is_decided_in_this_method": false}, "notes_on_the_results": {"notes": ["In 10²¹ V/m², Vzz comes out as −0.15 (asymmetry 0.00) at Cr. That isn't given as a value, since it changes much with the k-points.", "At Au2, a coarser mesh of k-points changes the gradient by 10%.", "At Au4, a coarser mesh of k-points changes the gradient by 6%.", "At Au5, a coarser mesh of k-points changes the gradient by 9%.", "By Löwdin's projections in the DFT code, Au1's d orbitals hold 9.79 electrons, and dxy + dx²−y² − (dxz + dyz)/2 − dz² is +0.02, with z along the axis of Vzz; Au3's d orbitals hold 9.79 electrons, and dxy + dx²−y² − (dxz + dyz)/2 − dz² is +0.02, with z along the axis of Vzz; Au4's d orbitals hold 9.79 electrons, and dxy + dx²−y² − (dxz + dyz)/2 − dz² is +0.02, with z along the axis of Vzz. These counts move charge from anions to cations, so they compare only between sites with like neighbours, and to about 0.03 electron. A positive imbalance makes Vzz more positive, but uneven p orbitals, which aren't counted, often outweigh it.", "The gradient at Au1, Au2, Au3, Au4 and Au5 is less sure than the known error says. Those of linear gold(I) were 11 to 38% too small, and those of square-planar gold(III) up to 1.9 mm/s off, most of all where the measured one is near zero.", "At Mg1 and Mg2, a coarser mesh of k-points may change the gradient by up to a quarter, or by 0.04 × 10²¹ V/m² where it is small.", "At Mg1 the asymmetry comes out as 0.00, and 25Mg's coupling and highest NQR line as 0.077 and 0.023 MHz. Only Vzz is given as a value, and it shows only that the gradient is near zero, since in a metal so small a one may be mostly the k-mesh's noise.", "At Mg2 the asymmetry comes out as 0.00, and 25Mg's coupling and highest NQR line as 0.115 and 0.034 MHz. Only Vzz is given as a value, and it shows only that the gradient is near zero, since in a metal so small a one may be mostly the k-mesh's noise.", "The remaining notes are on the crystal's structure and ground state.", "The magnetic order is undecided, since the lowest states are too close to rank with confidence."]}, "run_times": {"this_property": ["r²SCAN single point with electric field gradients (16 atoms, 676 k-points, spin-polarised): 46 s on 16 vCPUs (Intel Xeon).", "r²SCAN single point with electric field gradients on a coarser k-mesh as a check (16 atoms, 324 k-points, spin-polarised): 2.3 min on 4 vCPUs (Intel Xeon).", "r²SCAN single point (16 atoms, 784 k-points, spin-polarised): 74 s on 16 vCPUs (AMD EPYC).", "Together these used 41 vCPU-minutes."]}}